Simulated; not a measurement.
{"formula": "InSe", "space_group": "P6_3/mmc", "property": "lattice thermal conductivity", "of": {"temperature_K": 600}, "method": {"name": "the phonons' Boltzmann equation with three-phonon, four-phonon and isotope scattering, and wave-like tunnelling between branches, on forces from r²SCAN+rVV10", "program": "The DFT code, phono3py 4.13 and FourPhonon 1.3, with our own scripts for the force constants", "known_error": "In our test of r²SCAN+rVV10 near 300 K on 14 crystals of layers or chains, and none of molecules, it was typically a factor of 1.4 from the measured value, and mostly too high."}, "notes": ["The conductivity is a mean over directions, for the perfect lattice as it is at 0 K, whether or not that survives to this temperature.", "The force constants were fitted to the forces in 78 randomly displaced supercells, with Born charges found by perturbation theory with r²SCAN.", "Across weak bonds the value is the least sure: in three layered crystals, other random supercells moved it by 11 to 24%, and the ratio of the best direction to the worst by up to 37%.", "The strongest bonds set the cubic forces' share, which says little of a loosely held atom.", "The carriers' medians are weighted by the heat that each mode carries, and that of the free path needn't be the product of the other two. These medians follow whichever modes still carry the heat, so more scattering can raise them.", "The carriers' speed along a direction is only its part that way, and the figures that name no direction are of the mean.", "Branches are counted from the lowest at each wavevector.", "The phonons' mesh has 1,445 wavevectors, and a listed mode's share of the heat is that of all its equivalent wavevectors together. The modes nearest Γ also stand for the longer waves that the mesh misses, so their shares, and those of the lowest frequencies, depend on the mesh. The four-phonon rates are sampled at random, so the lifetime and share of a mode that is scattered mostly that way can be far off.", "Tunnelling between branches is in the conductivity, and is left out of the shares of the heat and of the medians. Tunnelling isn't calculated again for any figure in grains, with one isotope or without four-phonon scattering.", "The grains' walls are taken to scatter every phonon.", "Wavevectors q are in the reciprocal axes of the conventional cell."], "caution": "The crystal's structure or ground state is in some doubt; see the notes after the results.", "structure": {"cell": {"a": 4.017, "c": 16.931}, "sites": [["In", "4f", "1/3", "2/3", 0.1677], ["Se", "4f", "1/3", "2/3", 0.5928]], "relaxed_in": "r²SCAN+rVV10", "starting_structure": "a calculated one from the Materials Project"}, "values": {"conductivity_W_per_m_K": 3.6, "conductivity_by_axis_W_per_m_K": {"a": 5.0, "b": 5.0, "c": 0.79}, "isotopically_pure_conductivity_W_per_m_K": 3.6, "conductivity_in_100_nm_grains_W_per_m_K": 2.3, "lattice_thermal_diffusivity_mm2_per_s": 2.6, "isochoric_heat_capacity_MJ_per_m3_K": 1.39, "heat_carriers": {"median_free_path_nm": 42, "median_speed_km_per_s": 1.6, "median_lifetime_ps": 20, "percent_of_heat_capacity_that_carries_half_the_heat": 2.1}, "heat_carriers_along_the_best_direction": {"median_speed_km_per_s": 1.3, "median_lifetime_ps": 19, "percent_of_heat_capacity_that_carries_half_the_heat": 1.4}, "heat_carriers_along_the_worst_direction": {"median_speed_km_per_s": 0.98, "median_lifetime_ps": 42, "percent_of_heat_capacity_that_carries_half_the_heat": 0.24}, "frequency_below_which_heat_is_carried_cm-1": {"50%": 38, "90%": 73}, "percent_of_heat_by_frequency_cm-1": {"0 to 20": 19, "20 to 30": 16, "30 to 40": 19, "40 to 50": 17, "50 to 60": 9, "60 to 70": 8, "70 to 80": 8, "80 to 90": 3, "over 90": 2}, "percent_of_heat_by_branch": {"1": 11, "2": 13, "3": 17, "4": 14, "5": 13, "6": 7, "7 to 24": 23}, "modes_that_carry_the_most_heat": [{"branch": 3, "at": "q = (1/17, 0, 0)", "equivalent_wavevectors": 6, "frequency_cm-1": 20, "speed_km_per_s": 3.4, "lifetime_ps": 110, "percent_of_heat": 5.5}, {"branch": 4, "at": "q = (1/17, 0, 1/5)", "equivalent_wavevectors": 12, "frequency_cm-1": 21, "speed_km_per_s": 3.2, "lifetime_ps": 61, "percent_of_heat": 4.4}, {"branch": 2, "at": "q = (1/17, 0, 0)", "equivalent_wavevectors": 6, "frequency_cm-1": 11, "speed_km_per_s": 1.9, "lifetime_ps": 200, "percent_of_heat": 3.2}, {"branch": 2, "at": "q = (1/17, 0, 1/5)", "equivalent_wavevectors": 12, "frequency_cm-1": 12, "speed_km_per_s": 1.8, "lifetime_ps": 100, "percent_of_heat": 2.5}, {"branch": 5, "at": "q = (1/17, 1/17, 1/5)", "equivalent_wavevectors": 12, "frequency_cm-1": 34, "speed_km_per_s": 2.9, "lifetime_ps": 36, "percent_of_heat": 1.7}, {"branch": 1, "at": "q = (1/17, 0, 1/5)", "equivalent_wavevectors": 12, "frequency_cm-1": 12, "speed_km_per_s": 1.7, "lifetime_ps": 80, "percent_of_heat": 1.6}, {"branch": 5, "at": "q = (1/17, 1/17, 0)", "equivalent_wavevectors": 6, "frequency_cm-1": 33, "speed_km_per_s": 3.0, "lifetime_ps": 48, "percent_of_heat": 1.2}, {"branch": 5, "at": "q = (1/17, 1/17, 2/5)", "equivalent_wavevectors": 12, "frequency_cm-1": 35, "speed_km_per_s": 2.7, "lifetime_ps": 32, "percent_of_heat": 1.2}], "heat_capacity_weighted_anharmonic_linewidth_percent_of_frequency": 2.3, "cubic_forces_at_classical_thermal_displacements_percent_of_harmonic": 27, "four_phonon_percent_of_heat_carrying_phonons_scattering": 27, "tunnelling_percent_of_conductivity": 2}, "ground_state": {"method": "r²SCAN+rVV10", "program": "dft", "energy_above_hull_meV_per_atom": 0, "magnetic_order": "none"}, "notes_on_the_results": {"notes": ["The conductivity would be 51% higher without four-phonon scattering, and 8% lower in the relaxation-time approximation.", "Our own correction for the longest sound waves, which phono3py's mesh samples poorly, gives 9% of the conductivity.", "A separate calculation of its harmonic spectrum, by frozen waves, found no imaginary mode at its own wavevectors.", "The remaining notes are on the crystal's structure and ground state.", "At its size, the gap in r²SCAN+rVV10 is typically 20 to 40% too narrow, by our tests, and can be under half the real one."]}, "run_times": {"this_property": ["Drawing of randomly displaced supercells: 1 s on 4 vCPUs (Intel Xeon).", "r²SCAN+rVV10 single point, 66 runs: from 10 s (24 atoms, 8 k-points) to 2.1 min (24 atoms, 32 k-points) on 4 vCPUs, summing to 37 min.", "r²SCAN+rVV10 single point, 15 runs: from 7 s to 28 s (both of those: 40 atoms, 4 k-points) on 16 vCPUs, summing to 3.6 min.", "r²SCAN+rVV10 single point (40 atoms, 24 k-points): 4 s on one H100 GPU.", "r²SCAN DFPT permittivity and Born charges with their ground state (8 atoms, 128 k-points, 128-point k-mesh for the density and further k-points of its own for the field's response): 72 s on 4 vCPUs (Intel Xeon 6975P-C).", "phono3py and FourPhonon, phonon Boltzmann transport with three-phonon scattering and randomly sampled four-phonon processes, after a fit of force constants to given forces (8 atoms, 1,445 three-phonon q-points): 2.3 min on 16 vCPUs (AMD EPYC).", "Together these used 4.1 vCPU-hours and 4 s of an H100."]}}